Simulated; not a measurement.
{"formula": "Cd2ZnTe3", "space_group": "Cc", "property": "point defect", "of": {"defect": "Co on Zn's site"}, "method": {"name": "HSE06 supercell at one k-point, with the atoms held where r²SCAN+rVV10 left them after a search in PBEsol, and corrected for its size", "program": "VASP 6.6.1, with our DFT code for the band gap and the permittivities, and pydefect 0.10.1 for the correction", "known_error": "Twelve levels of V to Ni in five semiconductors, none an oxide or halide, lay 0.2 eV too near the valence band on average and up to 0.75."}, "notes": ["Charges from +3 to −3 were calculated, in a supercell of 48 atoms whose images lie 11.9 Å apart. There, at one mean-value k-point, away from Γ, VASP relaxed 37 defect structures with PBEsol, and then, with r²SCAN+rVV10, the best at each charge that the defect held. A relaxation stops, often at its first step in the second functional, once it is predicted to gain under 4 meV more in the first or 8 meV in the second, and that gain is counted. One that runs out of steps may have up to 50 meV left. The size correction (after Kumagai and Oba) uses a static permittivity of 10.5 to 10.6 by axis.", "Where Co has a partly filled d or f shell, its levels are less sure, since its structures and spins come from semilocal functionals, and a hybrid too can misplace such a shell.", "Only the nearest neighbours are listed, so longer bonds may be left out.", "The remaining notes are on the crystal's structure and ground state.", "The gap in r²SCAN+rVV10 is typically 20 to 30% too narrow, by our tests.", "With spin–orbit coupling a gap in r²SCAN+rVV10 is usually too narrow, so it needn't be nearer the real one than the gap without."], "structure": {"cell": {"a": 7.791, "b": 13.542, "c": 7.771, "beta": 109.16}, "sites": [["Cd", "4a", 0, 0.0845, 0], ["Cd", "4a", 0.0022, 0.2542, 0.4994], ["Zn", "4a", 0.0006, 0.4203, 0.9987], ["Te", "4a", 0.1166, 0.4253, 0.3602], ["Te", "4a", 0.1208, 0.2601, 0.8823], ["Te", "4a", 0.1423, 0.0843, 0.3832]], "relaxed_in": "r²SCAN+rVV10", "starting_structure": "a calculated one from the Alexandria database"}, "values": {"host_band_gap_eV": 1.76, "stable_charges": [0, -1], "transition_levels": [{"charges": "0/-1", "above_valence_band_eV": 1.63, "below_conduction_band_eV": 0.13}]}, "ground_state": {"method": "r²SCAN+rVV10", "program": "our DFT code", "energy_above_hull_meV_per_atom": 4, "magnetic_order": "none"}, "notes_on_the_results": {"notes": ["VASP then ran HSE06 on two of the defect's structures and on the perfect cell, with the atoms held. Those are the states that were stable in r²SCAN or might become so, with any other spin that lay lowest in PBEsol but that neither of the two could hold, and the hybrid hasn't tested any other charge. The valence-band top is the perfect cell's highest level, moved by r²SCAN's step from its k-point to the true top, and the gap of 1.8 eV is HSE06's by our DFT code. These values leave out spin–orbit coupling, which narrows the ground state's gap by 0.26 eV.", "As the Fermi level rises through the gap, the defect's charge goes from 0 to −1. (0/−1) lies 1.63 eV above the valence-band top and 0.13 eV below the conduction-band bottom. No positive state was found to be stable in the gap.", "Counting from the valence-band top, the study from r²SCAN+rVV10's energies, in the same gap, has (0/−1) at 1.44 eV.", "At a charge of 0, with three unpaired electrons and 93% of the atoms' spin on one Co, it has 4 Te at 2.59 Å, where Zn had 4 Te at 2.64 Å. At a charge of −1, with two unpaired electrons and 98% of the atoms' spin on one Co, it has 4 Te at 2.55 to 2.60 Å, where Zn had 4 Te at 2.64 Å."]}, "run_times": {"this_property": ["Our DFT code, r²SCAN single point, 2 runs (12 atoms): 16 s (3×3×3 k-mesh) and 49 s (108 k-points) on 4 vCPUs (AMD EPYC).", "Our DFT code, r²SCAN single point with band energies (12 atoms, 3×3×3 k-mesh, bands at 80 k-points): 20 s on 16 vCPUs (AMD EPYC).", "Our DFT code, r²SCAN single point with band energies, 2 runs (12 atoms): 19 s (3×3×3 k-mesh, bands at 5 k-points) and 30 s (60 k-points, bands at 4 k-points) on 4 vCPUs.", "Our DFT code, HSE06 single point (12 atoms, 36 k-points): 2.8 min on 16 vCPUs (AMD EPYC).", "Our DFT code, r²SCAN DFPT Γ-point phonons, permittivity and Born charges with their ground state (12 atoms, 4×4×4 k-mesh, 6×6×6 k-mesh for the density and further k-points of its own for the field's response): 3.5 min on 16 vCPUs (AMD EPYC).", "pydefect, finite-size charge corrections, 44 runs: 2 to 3 s each on 4 vCPUs (AMD EPYC), summing to 94 s.", "Its runs, timed or not, include those on the perfect crystal, and the semilocal search for the defect's structures."]}}